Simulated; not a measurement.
{"formula": "SrCeAgSe2S", "space_group": "Cmcm", "property": "magnetic ground state among collinear orders", "method": {"name": "r²SCAN+rVV10", "program": "dft", "known_error": "On compounds of Ce, Yb and the actinides in our tests, it told rightly whether a magnet has a net moment or is an antiferromagnet in 29 of 41, and gave moments to 30 of 43 that have no magnetic order. Its competing phases and elements may have used any of our builds. Put on one zero, their energies agreed within 0.13 meV per atom in nine of ten, but about one magnetic run in fifty ended in another state."}, "notes": ["The moments are spins alone, and a site's is that within a sphere whose radius is about 0.4 of its atom's shortest bond.", "r²SCAN leaves the 4f electron of trivalent Ce at the Fermi level, which can make an insulator a metal. A partly filled 4f shell has several states in r²SCAN, and a calculation can end in one that is up to 0.1 eV per atom above the lowest.", "The moment on Ce is the spin alone, without the orbital moment, which opposes the spin and is usually larger."], "caution": "Some of these results are doubtful; see the notes after them.", "values": {"magnetic_order": "antiferromagnetic", "kind_of_order_is_decided_in_this_method": false, "net_moment_μB_per_formula_unit": 0.0, "site_moments_μB": {"Ce": [1.01, -1.01]}, "list_of_orders": [{"order": "spins opposed in none of the Ce–Ce pairs at 4.23 Å, half at 5.33 Å and all at 7.13 Å", "energy_meV_per_magnetic_atom": -0.2}, {"order": "spins opposed in none of the Ce–Ce pairs at 4.23 Å, all at 5.33 Å and all at 7.13 Å", "energy_meV_per_magnetic_atom": -0.2}, {"order": "the ground state's order (spins opposed in none of the Ce–Ce pairs at 4.23 Å, all at 5.33 Å and none at 7.13 Å)", "energy_meV_per_magnetic_atom": -0.1}, {"order": "spins opposed in none of the Ce–Ce pairs at 4.23 Å, half at 5.33 Å and none at 7.13 Å", "energy_meV_per_magnetic_atom": -0.1}, {"order": "spins opposed in all of the Ce–Ce pairs at 4.23 Å, all at 5.33 Å and half at 7.13 Å", "energy_meV_per_magnetic_atom": -0.1}, {"order": "parallel spins", "energy_meV_per_magnetic_atom": 0}]}, "structure": {"cell": {"a": 4.233, "b": 13.614, "c": 10.659}, "sites": [["Ag", "4c", 0, 0.4773, 0.25], ["Sr", "4c", 0, 0.7426, 0.25], ["Ce", "4a", 0, 0, 0], ["Se", "8f", 0, 0.353, 0.0625], ["S", "4c", 0, 0.0845, 0.25]], "relaxed_in": "r²SCAN+rVV10", "starting_structure": "a calculated one from the Open Quantum Materials Database"}, "ground_state": {"method": "r²SCAN+rVV10", "program": "dft", "energy_above_hull_meV_per_atom": 13}, "notes_on_the_results": {"notes": ["By their coarse meshes of k-points, the list's energies can be several meV off.", "The lowest orders that were compared lie within 1 meV per magnetic atom of each other, so in this method the crystal would order only below about 10 K, if at all, unless other pairs of spins couple more strongly.", "The magnetic order is undecided, since the lowest states are too close to rank with confidence. One of them has a net moment of 1.0 μB per formula unit, and the values are for another. Spins are parallel out to 4.23 Å, and opposed in all of the Ce–Ce pairs at 5.33 Å and in all at 6.81 Å. The spins form alternating (001) layers, 5.3 Å apart.", "This is the lowest state found from ten collinear starts. The list's distances and energies, per Ce, are from rougher runs with fewer k-points, on the structure relaxed from parallel spins. With the full k-points, and relaxed only where that promised a gain, this state lies 0.1 meV per Ce below parallel spins. Relaxing this order promised next to no gain, so its structure is the one to which the parallel start relaxed. The gap depends on the order: in r²SCAN+rVV10 and on the same k-points, another state, with a net moment of 1.0 μB per formula unit, has a gap that is 0.06 eV narrower. The list leaves out further states, from −0.1 up.", "Beside the open 4f shell of trivalent Ce, the gap in r²SCAN+rVV10 usually opens at the 4f levels, and one of this size was typically a third of HSE06's in our tests."]}}